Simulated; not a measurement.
{"formula": "MnInSn2S5", "space_group": "P2_1", "property": "orbital make-up of the electronic states", "method": {"name": "r²SCAN+rVV10, with Löwdin's projections of the states", "program": "our DFT code", "known_error": "In our tests on 61 crystals, our DFT code and VASP agreed within 0.05 eV on a centre and 1 point on a share nine times in ten, but another choice of orbitals often changes a share by 10 to 60% of itself, and typically moves a centre by 0.1 eV, or by 0.3 for an early metal's d and 0.7 for a metal's p."}, "notes": ["Our DFT code projects the states on free atoms' orbitals, made orthogonal by Löwdin's method, and our own script averages over energy, so counts and shares are approximate.", "A shell's centre is the mean energy of the middle 80% of its filled states, over all its element's atoms, and its marks are the means around their 10% and 90% points. Its count includes its share of the bonds, so a formally empty shell has one too.", "Energies are from the valence-band top, and states are counted down to −12 eV, or −17 for In 5s, In 5p, Sn 5s, Sn 5p and S 3p. A shell may have gaps between its marks, so its centre is a mean and needn't be a level. Weight in a distant band can pull a mark far out, and the centre too.", "The shares of the highest filled and the lowest empty state are means over any states that are degenerate with them. Those within 0.3 eV can differ, since a flatter band nearby can outweigh that state.", "The rest of the states lies in shells that aren't named, such as most elements' outer s, or in no orbital, as between the atoms. Most metals' empty p shells aren't projected on, so their neighbours' counts and shares take in part of that weight.", "These states are calculated without spin–orbit coupling, which would split In 5p and Sn 5p.", "The remaining notes are on the crystal's structure and ground state.", "Without a U, the gap in r²SCAN+rVV10 of a compound with moments on an open d shell can be several times too narrow.", "r²SCAN+rVV10 can choose the wrong magnetic order, or give one to a crystal that really has none."], "structure": {"cell": {"a": 3.763, "b": 13.589, "c": 8.516, "beta": 96.21}, "sites": [["Mn", "2a", 0.201, 0, 0.3165], ["In", "2a", 0.3214, 0.3311, 0.8965], ["Sn", "2a", 0.0934, 0.668, 0.8284], ["Sn", "2a", 0.1866, 0.5224, 0.3141], ["S", "2a", 0.1755, 0.6956, 0.1278], ["S", "2a", 0.1793, 0.9589, 0.0509], ["S", "2a", 0.2733, 0.1103, 0.5274], ["S", "2a", 0.2946, 0.4037, 0.6096], ["S", "2a", 0.4183, 0.2895, 0.2078]], "relaxed_in": "r²SCAN+rVV10", "starting_structure": "a calculated one from the Alexandria database"}, "values": {"filled_shells": {"Mn 3d": {"electrons_per_atom": 5.3, "centre_eV": -3.26, "lower_mark_eV": -4.6, "upper_mark_eV": -1.3}, "In 5s": {"electrons_per_atom": 0.9, "centre_eV": -6.85, "lower_mark_eV": -13.8, "upper_mark_eV": -3.8}, "In 5p": {"electrons_per_atom": 1.6, "centre_eV": null, "lower_mark_eV": null, "upper_mark_eV": -2.4}, "Sn 5s": {"electrons_per_atom": 1.7, "centre_eV": -6.11, "lower_mark_eV": -10.5, "upper_mark_eV": -1.0}, "Sn 5p": {"electrons_per_atom": 1.8, "centre_eV": null, "lower_mark_eV": null, "upper_mark_eV": -1.4}, "S 3p": {"electrons_per_atom": 4.6, "centre_eV": -3.16, "lower_mark_eV": -5.9, "upper_mark_eV": -1.3}}, "shares_within_0.3_eV_of_the_valence_band_top_percent": {"S 3p": 59, "Sn 5s": 19, "Sn 5p": 9, "Mn 3d": 7, "In 5p": 1, "the rest": 3}, "shares_within_0.3_eV_of_the_conduction_band_bottom_percent": {"S 3p": 48, "Mn 3d": 29, "Sn 5s": 11, "Sn 5p": 5, "In 5p": 1, "In 5s": 1, "the rest": 5}, "shares_of_the_highest_filled_state_percent": {"S 3p": 62, "Sn 5s": 20, "Mn 3d": 7, "Sn 5p": 7, "In 5p": 1, "the rest": 3}, "shares_of_the_lowest_empty_state_percent": {"S 3p": 45, "Mn 3d": 28, "Sn 5s": 15, "Sn 5p": 5, "In 5p": 1, "the rest": 6}}, "ground_state": {"method": "r²SCAN+rVV10", "program": "our DFT code", "energy_above_hull_meV_per_atom": 110, "magnetic_order": "antiferromagnetic"}, "notes_on_the_results": {"notes": ["Part of In 5p lies far down, among the s bands, which pull its lower mark down to −13.7 eV, and can pull its centre too, which comes out at −7.23 eV, so neither is given as a value.", "Part of Sn 5p lies far down, among the s bands, which pull its lower mark down to −13.2 eV, and can pull its centre too, which comes out at −4.64 eV, so neither is given as a value.", "The remaining notes are on the crystal's structure and ground state.", "The crystal's relaxation began in space group Cmc2_1 with 18 atoms in the primitive cell, and didn't keep that symmetry."]}, "run_times": {"this_property": ["Our DFT code, r²SCAN+rVV10 single point with density of states (36 atoms, 48 k-points, 224-point k-mesh for the density of states, spin-polarised): 19 min on 16 vCPUs (Intel Xeon)."]}}